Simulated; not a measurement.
{"formula": "Cs3Ag2NiCl9", "space_group": "P-3m1", "property": "band gap", "method": {"name": "HSE06, without phonons or spin–orbit coupling", "program": "dft", "known_error": "In our tests HSE06 left no gap in two magnets that are measured to have one of about 1 eV or more."}, "notes": ["The calculation keeps the crystal's symmetry, so it could miss a gap that needs orbitals or charges to order, or atoms to pair.", "The remaining notes are on the crystal's structure and ground state.", "r²SCAN+U+rVV10 can choose the wrong magnetic order, or give one to a crystal that really has none."], "caution": "The crystal's structure or ground state is in some doubt; see the notes after the results.", "values": {"band_gap_eV": 0.0, "sizes_of_the_largest_moments_within_atomic_spheres_μB": {"Ni": 1.62}}, "structure": {"cell": {"a": 7.127, "c": 8.743}, "sites": [["Cs", "1a", 0, 0, 0], ["Cs", "2d", "1/3", "2/3", 0.3358], ["Ag", "2d", "1/3", "2/3", 0.829], ["Ni", "1b", 0, 0, 0.5], ["Cl", "3e", 0.5, 0, 0], ["Cl", "6i", 0.1595, 0.8405, 0.6598]], "relaxed_in": "r²SCAN+U+rVV10 (U = 2.4 eV on Ni)", "starting_structure": "a calculated one from the Alexandria database"}, "ground_state": {"method": "r²SCAN+U+rVV10", "program": "dft", "energy_above_hull_meV_per_atom": 40, "band_gap_eV": 0.0, "magnetic_order": "antiferromagnetic"}, "notes_on_the_results": {"notes": ["The remaining notes are on the crystal's structure and ground state.", "The ground state's Fermi level lies about 0.4 eV below a gap of about 1.7 eV, with 4 holes between them for every 30 atoms.", "The crystal comes out as a metal with its U, which suits insulators: a U favours moments, and an order of charges or orbitals that would open a gap can be missed."]}, "run_times": {"this_property": ["HSE06 single point with band energies, 2 runs (30 atoms, 9 k-points, bands at 8 k-points, spin-polarised): 2.5 to 5.0 min each on 32 vCPUs (Intel Xeon).", "PBEsol+U single point, 2 runs (30 atoms, 4 k-points, spin-polarised): 14 to 15 s each on 4 vCPUs (Intel Xeon).", "PBEsol+U search for the lowest filling of the orbitals (30 atoms, 4 k-points, spin-polarised, light settings): 91 s on 4 vCPUs (Intel Xeon).", "Together these used 4.2 vCPU-hours."]}}